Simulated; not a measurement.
{"property": "capture of carriers at a defect's level", "host": "monoclinic HfO₂", "formula": "HfO2", "space_group": "P2_1/c", "defect": "Lu on a site of Hf next to Sn on a site of Hf", "symbol": "Lu_Hf–Sn_Hf", "level": "(+1/0)", "series": ["Capture at the levels of Lu_Hf–Sn_Hf in monoclinic HfO₂", "Capture at the (+1/0) level of Lu_Hf in monoclinic HfO₂, alone and with a neighbouring defect", "Capture at the (+1/0) level of Sn_Hf in monoclinic HfO₂, alone and with a neighbouring defect"], "method": "Every value is calculated by DFT, and not measured, in our plane-wave PAW DFT code. Each is under its method's name: the screened hybrid HSE06; DD-r²SCAN, which is r²SCAN with a share of 1/ε∞ = 0.22 of unscreened exact exchange; the middle-range hybrid HISS; or plain r²SCAN, whose gap is too narrow. The cell has 144 sites, on r²SCAN's lattice, with one mean-value k-point and smooth cutoffs centred on 510 eV (HSE06 and HISS) and 540 eV (DD-r²SCAN and r²SCAN). Each charge's start came from a search of many sites, shapes and spins in r²SCAN and HSE06, on an earlier build. HSE06 relaxed those starts. To find two states that a downhill path joins, one charge's structure is then given the other charge and relaxed. Each method relaxed both states at those spins, and followed each along the line through the minima, with closed shells kept unpolarised. Lower electronic states were searched for at both minima's structures, and not at the other points. The points take a looser SCF tolerance than the default, which moved a test's energy by under 0.2 meV. Where the carrier leaves its orbital on the defect, the difference of the two curves is extended as a straight line. Levels have Kumagai and Oba's correction (Phys. Rev. B 89, 195205), and count from that method's own band edges. The ions beyond the cell are added, as a second vibration that a point charge displaces, to the relaxation energies, Huang–Rhys factors, light, barriers and cross-sections. Cross-sections follow Alkauskas, Yan and Van de Walle (Phys. Rev. B 90, 075202), on each method's anharmonic curves. All take HSE06's electron–phonon coupling with the bands within 26 meV of the edge, uncorrected for the cell's charge, and a point charge's Sommerfeld factor at HSE06's harmonic mean mass. That analysis is by our own code. There is no spin–orbit coupling, dispersion term, vibrational entropy or narrowing of the gap by vibrations.", "lab_check": {"result": "This kind missed most of the marks that were set before it was compared with measurements. Only its levels passed. The figures are HSE06's, mostly for Si, Ge and GaN, and no gate oxide or silicon nitride was checked.", "levels": "Passed in HSE06 and DD-r²SCAN, and missed in the other two. 55 of 57 were found, and missed by 0.13 eV on average (10% of the gap), and by up to 0.67. DD-r²SCAN's missed by 0.13, HISS's by 0.18 and r²SCAN's by 0.28. Differences within a host missed by 0.14 eV, which is 90% of their mean size, though those over 0.2 eV had the right sign in 93% of pairs. The only three in oxides (Ga₂O₃ and ZnO) were all about 0.4 eV too shallow (34 to 71% of their depth). HSE06's gaps of GaN and AlN are 8% too narrow, and the other hybrids' 5 to 16% too wide. Oxides' gaps may be further off.", "relaxation_energies": "Missed. 20 were too large by 0.17 eV on average (53% of the measured mean), as an offset and not a factor, and the other hybrids' were larger still. In GaN about 0.07 eV of that comes from how the measured ones are defined. Changes within a host were good to 28%, and those over 0.1 eV had the right sign in 96% of pairs. Ten phonon energies were 37% too low, largely as they leave out the ions beyond the cell.", "light": "Missed. All 16 energies were too low, by 0.45 eV on average (17%; DD-r²SCAN's missed by 12% and HISS's by 11%) and by up to 1.3 in ZnO, though changes over 0.2 eV within a host all had the right sign. Ten widths in GaN were within 11% on average, but their order was unreliable.", "cross_sections": "Missed badly. 30 of 44 got a value. The 16 that release under three times their relaxation energy were off by a median factor of 10, and by up to 10⁵. The other 14 were off by a median factor of about 6,000, and by up to 10¹⁰ or more, nearly all too low, as were all 7 at attractive centres.", "barriers": "Missed. The cross-sections' own had a value for only 11, which missed by 0.02 eV on average, or as much as their size. Of the 16 classical barriers on the curves, 8 were under 0.1 eV, and the rest were 0.12 to 2.3 eV. So a high barrier or a small cross-section here doesn't show that the real capture is slow."}, "known_error": "A random sample, of 69 levels of 25 defects, was repeated in HSE06 in a cell about twice as large, at one k-point. In gaps over 2 eV the levels moved by 0.3% of the gap on average, the relaxation energies by 1.5% of their mean and the barriers by 5% of theirs. In narrower gaps those were 1.3%, 7% and 27%, the last mostly in a few cases. Cross-sections typically moved under twofold, but at worst by over 10⁵ (in Ge). By the later, fuller set of those repeats, about one in nine distances between the minima, and one in seven Huang–Rhys factors, moved by 10% or more. Searching 26 crossings in all coordinates changed their barriers by about 20% of their mean, and lowered 5 by over 0.1 eV. In a small cell, VASP's HSE06 repeated 172 sums of the two relaxation energies to 0.3% of their mean in the wider gaps, and to 0.5% in the narrower. In one more it ended in another electronic state, and was 55% higher. A barrier that rests on an extended curve is rough. Searching 61 defects again, with three times the random moves, found a lower state at 7 of their 183 stable charges (4%).", "definitions": "Q is the mass-weighted distance along the straight line from the higher charge's minimum (x = 0) to the lower's (x = 1). A charge's relaxation energy is its energy at the other's structure above its own minimum. Its phonon energy is from the cell's curvature along Q about that minimum, and its Huang–Rhys factor counts the phonons in its relaxation. A barrier on the curves is the least classical energy at which the two states meet, with the carrier at its band's edge. Tunnelling or a crossing off the line can make a real activation energy far lower, and a repulsive centre's field adds to it. Marcus's is (released − λ)²/4λ, for the mean relaxation energy λ, where the two are within twofold. A capture is inverted if it releases more than the final charge's relaxation energy. Light's energies are vertical ones, between the level and that band's edge. They're given where they lie in the gap and both charges keep the carrier on the defect, and don't show that it glows. A width is at half height, for a Gaussian. It takes one vibration along the line for all those in the cell, and so is narrower than they would give wherever soft and stiff ones both take part. A cross-section is for direct capture by many phonons alone, into one final structure, and is the coefficient over √(3kT/m), with the density-of-states mass. It leaves out capture through excited or hydrogen-like states, other vibrations, Auger capture and light, so a real one can be far larger. The carrier is taken to be in its band, though many oxides trap holes by themselves. A host's atom between the sites, with an empty site beside it, has sometimes just swung aside by about 1 Å, with its bonds whole. A small v is a vacancy.", "notes_with_values_in_HSE06_unless_they_name_another_method": ["In this host HSE06 traps a hole with no defect, about 0.11 eV from its band's edge. So a defect binds one only by as much as its level is deeper than that.", "Some of these results are doubtful; see the notes after them."], "band_gap_eV": {"HSE06": 5.72, "DD-r²SCAN": 6.58, "HISS": 6.58, "r²SCAN": 4.59}, "level_above_valence_band_eV": {"HSE06": 0.29, "DD-r²SCAN": 0.79, "HISS": 0.82}, "distance_between_the_minima_u½Å": {"HSE06": 3.21, "DD-r²SCAN": 3.36, "HISS": 3.46}, "longest_move_of_an_atom_Å": {"HSE06": 0.15, "DD-r²SCAN": 0.16, "HISS": 0.17}, "part_of_each_relaxation_energy_from_ions_beyond_the_cell_eV": 0.28, "states": [{"charge": 1, "net_spin_μB": 2, "structure_in_HSE06": "One Lu lies on a 7-fold site of Hf, with 7 O at 2.18 to 2.37 Å. One Sn lies on a 7-fold site of Hf, with 6 O at 2.00 to 2.13 Å. Those two atoms are 3.95 Å apart.", "relaxation_is_a_rough_one_from_an_extended_curve_in": "HSE06, DD-r²SCAN and HISS", "relaxation_energy_eV": {"HSE06": 1.0, "DD-r²SCAN": 1.07, "HISS": 1.32}, "phonon_energy_meV": {"HSE06": 25, "DD-r²SCAN": 26, "HISS": 27}, "Huang_Rhys_factor": {"HSE06": 32.0, "DD-r²SCAN": 33.0, "HISS": 41.0}}, {"charge": 0, "net_spin_μB": 1, "structure_in_HSE06": "One Lu lies on a 7-fold site of Hf, with 7 O at 2.12 to 2.38 Å. One Sn lies on a 7-fold site of Hf, with 6 O at 2.00 to 2.12 Å. Those two atoms are 3.97 Å apart.", "relaxation_energy_eV": {"HSE06": 1.24, "DD-r²SCAN": 1.34, "HISS": 1.43}, "phonon_energy_meV": {"HSE06": 29, "DD-r²SCAN": 29, "HISS": 29}, "Huang_Rhys_factor": {"HSE06": 37.0, "DD-r²SCAN": 40.0, "HISS": 43.0}}], "electron_capture": {"reaction": "Lu_Hf–Sn_Hf(+1) + e⁻ → Lu_Hf–Sn_Hf(0)", "centre": "attractive", "energy_released_eV": {"HSE06": 5.43, "DD-r²SCAN": 5.79, "HISS": 5.75}, "barrier_rests_on_an_extended_curve_in": "HSE06, DD-r²SCAN and HISS", "barrier_on_the_curves_eV": {"HSE06": "over 2.5", "DD-r²SCAN": "over 2.5", "HISS": "over 2.5"}, "Marcus's_barrier_eV": {"HSE06": "over 2.5", "DD-r²SCAN": "over 2.5", "HISS": "over 2.5"}, "emitted_light_eV": {"HSE06": 4.19, "DD-r²SCAN": 4.45, "HISS": 4.32}, "its_width_at_0_K_eV": {"HSE06": 0.52, "DD-r²SCAN": 0.54, "HISS": 0.55}, "doubts_on_the_cross_section": "In HSE06 the capture releases over three times its relaxation energy, where one vibration gives far too little, and other routes usually take over. An attractive centre often captures much faster through its hydrogen-like states.", "direct_multiphonon_cross_section_at_300_K_cm²": {"HSE06": "under 1e-24", "DD-r²SCAN": "under 1e-24", "HISS": "under 1e-24"}, "in_HSE06": {"coupling_eV_per_u½Å": 0.0053, "coupling_taken_at": "Lu_Hf–Sn_Hf(+1)", "Sommerfeld_factor_at_300_K": 10.0}}, "hole_capture": {"reaction": "Lu_Hf–Sn_Hf(0) + h⁺ → Lu_Hf–Sn_Hf(+1)", "centre": "neutral", "energy_released_eV": {"HSE06": 0.29, "DD-r²SCAN": 0.79, "HISS": 0.82}, "barrier_rests_on_an_extended_curve_in": "HSE06, DD-r²SCAN and HISS", "barrier_on_the_curves_eV": {"DD-r²SCAN": 0.02, "HISS": 0.05}, "Marcus's_barrier_eV": {"HSE06": 0.15, "DD-r²SCAN": 0.04, "HISS": 0.06}, "absorbed_light_that_frees_the_carrier_eV": {"HSE06": 1.53, "DD-r²SCAN": 2.13, "HISS": 2.25}, "doubts_on_the_cross_section": "A value over 1.4e-14 cm² passes what s-wave scattering allows at 300 K, so it only shows that the capture is very fast.", "direct_multiphonon_cross_section_at_300_K_cm²": {"HSE06": 6.1e-16, "DD-r²SCAN": 5.7e-14, "HISS": 1.7e-14}, "its_range_among_the_hybrids_in_decades": 2.0, "in_HSE06": {"coupling_eV_per_u½Å": 0.054, "coupling_taken_at": "Lu_Hf–Sn_Hf(+1)", "Sommerfeld_factor_at_300_K": 1.0, "coefficient_at_300_K_cm³_per_s": 4e-09, "cross_section_cm²": {"150 K": 7.9e-17, "450 K": 1.6e-15}, "its_activation_energy_near_300_K_eV": 0.07}}, "agreement_between_methods": {"the_level_lies": {"in the gap's lower half": "HSE06, DD-r²SCAN and HISS"}, "the_lower_barrier_on_the_curves_is": {"the hole's": "HSE06, DD-r²SCAN and HISS"}, "the_electron's_capture_is": {"inverted": "HSE06, DD-r²SCAN and HISS"}, "the_hole's_capture_is": {"not inverted": "HSE06, DD-r²SCAN and HISS"}, "range_of_λ_among_the_hybrids_as_percent_of_its_mean": 21}, "atoms_in_HSE06": {"orbital_that_takes_the_carrier": "By Löwdin's projections at x = 0.5 and one k-point, which can make like atoms differ, it has 54% on O10 (mostly p), 10% on O13 (mostly p) and 7% on O14 (mostly p), and 7% on the half of the atoms that is furthest from the defect.", "bonds_and_near_distances_that_change_most_Å_from_+1_to_0": ["Hf1–O10 2.216 → 2.088", "Hf2–O10 2.122 → 1.999", "O2–O10 2.97 → 3.08", "O10–Lu1 2.221 → 2.124", "Hf2–O15 2.179 → 2.274", "Hf2–O16 2.078 → 2.166", "Hf3–O13 2.212 → 2.129"], "columns": "atom | place at x = 0, in Å from the defect's middle | move to x = 1, in Å | moments at x = 0 and 1, in μB | Bader charges likewise", "nearest_atoms": ["Lu1 | -1.44 1.31 0.31 | 0.05 0.08 -0.03 | 0.03 0.02 | 2.26 2.25", "Sn1 | 1.44 -1.31 -0.31 | 0.01 -0.01 0.00 | 0.00 0.00 | 2.62 2.62", "O1 | -0.32 -2.25 -0.45 | 0.01 0.00 0.00 | 0.00 0.00 | -1.35 -1.35", "O2 | 0.65 0.26 0.66 | 0.02 0.00 0.00 | 0.31 0.36 | -1.18 -1.14", "O3 | 0.68 -0.50 -2.06 | 0.01 0.00 0.00 | 0.00 0.00 | -1.36 -1.36", "O4 | 2.15 -2.50 1.24 | 0.00 -0.02 0.00 | 0.01 0.00 | -1.38 -1.38", "O5 | 2.55 -2.73 -1.36 | 0.00 -0.01 0.00 | 0.00 0.00 | -1.39 -1.39", "O6 | 3.01 -0.08 -1.07 | 0.01 -0.01 0.00 | 0.00 0.00 | -1.39 -1.39", "O7 | -2.13 -0.12 -1.17 | 0.02 0.02 0.00 | 0.00 0.00 | -1.41 -1.41", "O8 | -0.61 2.16 2.16 | -0.04 -0.07 0.08 | 0.04 0.00 | -1.35 -1.36", "O9 | -2.55 -0.18 1.52 | 0.01 0.01 -0.01 | 0.00 0.00 | -1.41 -1.41", "O10 | -0.10 2.88 -0.51 | -0.10 0.10 0.04 | 0.74 0.00 | -0.87 -1.36", "O11 | -3.02 2.56 1.31 | 0.00 0.02 0.00 | 0.01 0.00 | -1.41 -1.41", "O12 | -2.53 2.50 -1.36 | -0.05 0.00 -0.01 | 0.00 0.00 | -1.41 -1.41", "Hf1 | -1.03 3.66 -2.37 | 0.04 -0.06 0.07 | 0.00 0.00 | 2.77 2.77", "O13 | 0.17 2.11 -2.96 | 0.01 -0.02 -0.09 | 0.09 0.00 | -1.32 -1.36", "Hf2 | 1.60 4.10 -0.14 | -0.13 -0.06 -0.01 | 0.00 0.00 | 2.75 2.76", "O14 | 0.26 5.43 0.59 | 0.04 0.11 -0.02 | 0.04 0.00 | -1.34 -1.36", "Hf3 | -0.57 1.43 -4.93 | 0.01 0.01 -0.01 | 0.01 0.00 | 2.77 2.77", "O15 | 2.62 5.12 1.49 | -0.01 -0.02 0.01 | 0.00 0.00 | -1.41 -1.41", "O16 | 3.08 5.17 -1.13 | -0.03 -0.02 0.00 | 0.00 0.00 | -1.40 -1.41"]}, "curves_in_HSE06": {"columns": "x | Q in u½Å | the cell's energy in eV above its own minimum, of Lu_Hf–Sn_Hf(+1) | of Lu_Hf–Sn_Hf(0). Brackets mark a point that the curve leaves out, as one charge's electrons are changing their state there or before it, and a dash one that wasn't obtained.", "points": ["-1.75 | -5.61 | 2.591 | –", "-1.28 | -4.13 | 1.400 | –", "-0.85 | -2.73 | 0.606 | –", "-0.44 | -1.40 | 0.157 | (1.352)", "0.00 | 0.00 | 0.000 | 0.952", "0.25 | 0.80 | 0.047 | 0.547", "0.50 | 1.61 | 0.173 | 0.246", "0.75 | 2.41 | (0.313) | 0.062", "1.00 | 3.21 | (0.338) | 0.000", "1.38 | 4.42 | (0.471) | 0.145", "1.76 | 5.66 | (0.905) | 0.607", "2.15 | 6.91 | (1.673) | 1.407", "2.55 | 8.19 | (2.839) | 2.607"]}, "host_crystal": {"primitive_cell_Å": ["5.1136 0.0000 -0.0068", "0.0000 5.1816 0.0000", "-0.8647 0.0000 5.2237"], "supercell_matrix": [[-1, 2, -1], [1, 2, 1], [2, -1, -1]], "nearest_image_Å": 12.4, "means_over_directions_in_r²SCAN": {"optical_permittivity": 4.55, "static_permittivity": 17.6, "mean_longitudinal_optical_phonon_meV": 83}, "masses_of_one_band_and_valley_in_HSE06": {"electron": {"density_of_states": 1.6, "harmonic_mean": 1.3}, "hole": {"density_of_states": 3.1, "harmonic_mean": 2.7}}}, "notes_on_the_results": {"notes_with_values_in_HSE06_unless_they_name_another_method": ["In r²SCAN a carrier spread over the cell on relaxing, so there are no values.", "With no defect, this host traps two holes in HSE06 as an O–O bond, and this level is little deeper than that, if at all. "]}, "run_times": ["HSE06 relaxation and search for lower electronic states in our DFT code, 3 runs (144 atoms): 34 to 52 s each on one H100.", "HSE06 in our DFT code: both charges' relaxations, the points of both curves, and the searches for lower electronic states (144 atoms): 398 s on one H100.", "HSE06 relaxation of the perfect supercell, and band edges in the primitive cell, in our DFT code (144 atoms): 19 s on one H200.", "HSE06 electron–phonon couplings with the band edges in our DFT code (144 atoms): 133 s on one H100.", "DD-r²SCAN in our DFT code: both charges' relaxations, the points of both curves, and the searches for lower electronic states (144 atoms): 478 s on one H100.", "DD-r²SCAN relaxation of the perfect supercell, and band edges in the primitive cell, in our DFT code (144 atoms): 17 s on one H200.", "HISS in our DFT code: both charges' relaxations, the points of both curves, and the searches for lower electronic states (144 atoms): 430 s on one H100.", "HISS relaxation of the perfect supercell, and band edges in the primitive cell, in our DFT code (144 atoms): 49 s on one H200.", "r²SCAN in our DFT code: both charges' relaxations, the points of both curves, and the searches for lower electronic states (144 atoms): 1,623 s on 32 vCPUs (AMD EPYC 9755).", "r²SCAN relaxation of the perfect supercell, and band edges in the primitive cell, in our DFT code (144 atoms): 20 s on 32 vCPUs (AMD EPYC)."]}